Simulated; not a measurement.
{"material": "amorphous SiO₂/largely crystalline HfO₂ with an oxide layer of 75% Ce and 25% Ga", "family": "dipole layers between amorphous silica and largely crystalline hafnia", "design": {"dopant": "Ce", "codopant": "Ga", "share": 25}, "added_cations_1e14_per_cm2": {"Ce": 5.44, "Ga": 1.81}, "method": "Learned potentials made this structure. NEP89 quenched the two films, and PET-MAD relaxed them, and then, with every mass set to 25 u, melted the middle of the stack at 5000 K, held it at 3200 K for 4.5 ps, cooled it to 1400 K in 9 ps and then to 100 K, and relaxed it. r²SCAN at 500 eV (PAW, Γ point, dipole correction) then relaxed it for up to 12 steps, towards 0.12 eV/Å. Atoms tagged 0 stayed where the potentials put them, and those tagged 2 moved as one body. The undoped stacks' and crystalline oxides' values were calculated beforehand in the DFT code, with the same PAW files. A threshold shift is the vacuum step of a blank, which is the same stack with a layer of HfO₂, less this stack's.", "check_against_measurements": "This method missed its check: for six elements, differences between mean shifts were 0.32 V off, where 0.25 was allowed and predicting no change gives 0.44. That supports a large change's direction, and not its size. The other quantities are unchecked. No measured shift was compared for Ce. No measured shift was compared for Ga.", "limits": "There is no silicon channel, gate metal or fixed charge, and the layer was put at the interface by hand. The potentials have no explicit long-range electrostatics. PET-MAD's energies favour large dipoles more than r²SCAN's do, so it probably exaggerates differences between layers. The slab's free faces can set its gap. The melt's height is fixed by an assumed volume for each oxide, which the added thickness mostly repeats.", "note": "This is one small glass. Its step scatters from glass to glass by 0.6 to 1.2 V, depending on the layer, so only the mean of many is a prediction. A state's shares are as the DFT code divides it among the atoms, and another division would give other shares.", "zero_of_the_shifts": "The blank only adds HfO₂ to HfO₂, which should shift nothing, yet its vacuum step lies 0.26 ± 0.05 V from that of the stack with no layer, for an unknown cause. So the zero of these shifts is unsure by about that much, and those from the blank were mostly more negative than the measured ones.", "threshold_shift_of_all_cells_V": {"mean": -0.463, "standard_error": 0.065, "cells": 123, "mean_from_the_stack_with_no_layer": -0.201}, "r2SCAN": {"vacuum_step_hafnia_less_silica_eV": -1.585, "slab_gap_eV": 1.703, "highest_filled_state_shares": {"Si": 0.01, "O": 0.92, "Hf": 0.01, "Ce": 0.06, "Ga": 0.0}, "lowest_empty_state_shares": {"Si": 0.0, "O": 0.03, "Hf": 0.0, "Ce": 0.97, "Ga": 0.0}, "threshold_shift_V": -0.28, "largest_force_left_eV_per_angstrom": 0.253, "dopants": {"Ce": {"effective_coordination_number": 4.92, "oxygen_bond_angstrom": 2.192, "share_of_its_oxygens_on_Si": 0.62, "share_of_its_oxygens_on_Hf": 0.46}, "Ga": {"effective_coordination_number": 3.97, "oxygen_bond_angstrom": 1.861, "share_of_its_oxygens_on_Si": 0.12, "share_of_its_oxygens_on_Hf": 0.88}}, "Si_O_Si_bridges": 36, "oxygens_on_one_Si": 24, "O_O_bonds": 0}, "structure_from_the_learned_potentials": {"cell_angstrom": [10.5, 10.5, 29.0], "elements": "Si O O O O Si O Si O O O O O O O O Si O O O O Si Si O Si Si Si Si O O O O O O O O O Si O O O Si Si O O O Si O Si Si Si Si O O Si O O O O O O O Si Si O O Si Si O Si O O O O O O O Hf O O O O O O Hf Hf Hf Hf Hf Hf Hf O O Hf Hf Hf Hf Hf Hf Hf Hf Hf Hf O O O O O Hf O O O Hf O O Hf O O O O O O O O O O O O O Hf O O Hf O O O O O Hf O O O O O O Ce O O O O O O O Ce O Ce Ga O O Ga O Ce O O Ce Ce O", "tags": "00000110011001011111111110001000100000011011111001110100100101001111111022111212111212111222212111111221221221112122111222122212221122221112211211111111111111111111111", "positions_angstrom": [[9.438, 1.567, 7.229], [3.667, 6.087, 7.389], [10.252, 8.343, 5.609], [7.912, 2.169, 7.382], [0.241, 3.894, 8.51], [10.454, 9.035, 11.548], [8.906, 8.187, 16.292], [0.986, 3.529, 7.137], [6.335, 0.138, 7.144], [8.038, 7.718, 10.489], [6.495, 1.775, 11.606], [3.45, 8.221, 8.912], [4.907, 9.695, 5.252], [8.869, 3.103, 14.006], [9.073, 8.654, 8.108], [7.206, 10.389, 15.588], [0.003, 3.888, 16.66], [3.517, 2.31, 14.918], [3.66, 5.823, 11.216], [5.951, 6.047, 16.058], [1.826, 0.881, 16.49], [6.418, 0.995, 13.043], [4.947, 3.086, 14.919], [10.09, 10.355, 14.857], [10.302, 5.025, 9.644], [6.342, 1.71, 7.499], [2.511, 9.424, 8.322], [1.383, 8.343, 5.812], [7.234, 7.855, 13.57], [2.467, 2.821, 7.259], [5.47, 8.047, 7.192], [5.261, 2.635, 6.683], [5.3, 10.326, 13.147], [9.355, 0.16, 6.449], [1.267, 4.969, 6.463], [10.402, 2.577, 6.373], [9.43, 6.233, 8.849], [3.481, 10.419, 5.664], [10.253, 1.352, 8.623], [1.718, 10.324, 9.412], [5.367, 6.406, 9.303], [2.72, 5.62, 6.142], [1.991, 2.072, 15.438], [9.322, 4.724, 10.925], [5.984, 1.802, 9.051], [3.905, 8.016, 13.286], [5.133, 5.524, 10.648], [7.583, 8.795, 5.863], [6.082, 9.27, 6.328], [5.485, 2.346, 10.461], [4.392, 9.39, 14.151], [9.218, 7.712, 9.393], [2.229, 6.995, 5.378], [0.896, 1.776, 11.068], [9.071, 9.065, 6.52], [2.196, 9.582, 5.093], [1.631, 6.379, 12.78], [1.453, 8.596, 7.418], [3.56, 4.339, 5.476], [0.065, 8.017, 10.293], [3.37, 10.364, 7.304], [1.385, 9.503, 12.132], [4.518, 7.212, 8.201], [3.714, 2.834, 6.162], [7.587, 5.379, 14.024], [9.749, 5.199, 16.133], [6.557, 0.016, 17.003], [2.173, 5.311, 11.664], [9.819, 10.382, 10.83], [0.443, 0.726, 9.925], [4.041, 1.696, 10.787], [3.457, 1.497, 5.233], [0.294, 9.832, 21.88], [3.798, 2.059, 22.088], [5.658, 3.255, 16.376], [1.486, 8.245, 15.518], [5.508, 3.498, 20.181], [7.297, 0.586, 23.469], [9.071, 3.521, 20.273], [7.293, 9.832, 21.882], [7.432, 1.049, 18.046], [9.734, 8.34, 12.842], [1.957, 3.52, 20.279], [5.545, 6.993, 23.9], [7.279, 5.035, 19.787], [3.796, 0.585, 23.467], [9.047, 2.296, 18.672], [7.253, 10.107, 19.809], [2.07, 7.492, 18.567], [2.045, 8.424, 22.365], [9.046, 3.177, 22.384], [9.044, 4.551, 23.854], [2.046, 1.736, 23.904], [9.115, 7.552, 18.159], [5.545, 8.423, 22.364], [0.364, 10.222, 19.74], [1.9, 8.204, 13.602], [5.555, 2.393, 18.318], [8.46, 9.162, 14.618], [3.741, 4.799, 19.707], [3.966, 9.953, 19.795], [7.294, 5.843, 23.479], [3.794, 5.843, 23.478], [5.623, 8.742, 20.28], [9.044, 6.992, 23.9], [5.544, 9.797, 23.831], [2.377, 3.786, 12.212], [2.043, 4.551, 23.853], [5.546, 3.175, 22.385], [5.465, 5.965, 19.642], [6.823, 9.171, 17.956], [2.351, 0.666, 19.793], [0.295, 5.842, 23.477], [3.686, 8.748, 18.213], [3.793, 4.583, 21.899], [0.296, 0.586, 23.468], [0.372, 1.424, 18.614], [1.208, 1.869, 14.019], [9.316, 2.747, 16.64], [0.294, 4.584, 21.898], [5.545, 4.551, 23.853], [7.296, 4.585, 21.898], [8.996, 8.768, 19.852], [0.295, 2.061, 22.089], [9.048, 9.796, 23.832], [2.044, 6.992, 23.898], [7.522, 6.324, 18.063], [3.795, 7.307, 22.083], [0.294, 7.306, 22.081], [9.045, 8.422, 22.365], [9.015, 6.08, 20.057], [5.501, 0.798, 19.78], [2.047, 3.175, 22.384], [9.046, 1.735, 23.906], [7.295, 7.306, 22.082], [7.297, 2.061, 22.09], [8.978, 0.735, 20.044], [3.477, 6.09, 18.005], [0.256, 5.098, 19.896], [5.548, 1.736, 23.907], [2.046, 9.798, 23.833], [2.087, 6.062, 20.084], [0.317, 6.541, 18.292], [3.79, 9.831, 21.88], [1.246, 5.396, 10.318], [5.385, 7.278, 17.696], [5.388, 3.951, 10.372], [5.112, 0.694, 17.186], [7.327, 3.624, 18.318], [3.614, 3.106, 18.368], [7.887, 0.326, 13.196], [0.541, 9.169, 17.991], [5.986, 2.15, 14.092], [9.663, 1.684, 13.111], [2.954, 10.123, 14.136], [7.708, 4.51, 15.902], [0.838, 9.838, 16.161], [5.071, 8.631, 15.412], [1.422, 3.482, 16.026], [2.017, 2.257, 18.903], [1.966, 8.708, 20.228], [5.519, 6.514, 13.985], [6.186, 5.987, 11.788], [0.258, 3.902, 18.282], [2.698, 1.675, 12.362], [8.366, 6.378, 12.155], [4.763, 4.493, 14.174]]}, "structure_after_r2SCAN": {"cell_angstrom": [10.5, 10.5, 29.0], "elements": "Si O O O O Si O Si O O O O O O O O Si O O O O Si Si O Si Si Si Si O O O O O O O O O Si O O O Si Si O O O Si O Si Si Si Si O O Si O O O O O O O Si Si O O Si Si O Si O O O O O O O Hf O O O O O O Hf Hf Hf Hf Hf Hf Hf O O Hf Hf Hf Hf Hf Hf Hf Hf Hf Hf O O O O O Hf O O O Hf O O Hf O O O O O O O O O O O O O Hf O O Hf O O O O O Hf O O O O O O Ce O O O O O O O Ce O Ce Ga O O Ga O Ce O O Ce Ce O", "tags": "00000110011001011111111110001000100000011011111001110100100101001111111022111212111212111222212111111221221221112122111222122212221122221112211211111111111111111111111", "positions_angstrom": [[9.438, 1.567, 7.229], [3.667, 6.087, 7.389], [10.252, 8.343, 5.609], [7.912, 2.169, 7.382], [0.241, 3.894, 8.51], [10.496, 9.051, 11.507], [8.601, 8.402, 16.08], [0.986, 3.529, 7.137], [6.335, 0.138, 7.144], [8.142, 7.673, 10.562], [6.329, 2.002, 11.576], [3.45, 8.221, 8.912], [4.907, 9.695, 5.252], [8.872, 3.597, 13.364], [9.073, 8.654, 8.108], [7.321, 10.813, 15.437], [-0.218, 4.415, 16.32], [3.369, 2.7, 14.774], [3.709, 6.03, 11.279], [5.64, 6.582, 15.79], [1.681, 1.324, 16.373], [6.308, 1.241, 13.017], [4.838, 3.462, 14.734], [10.213, 10.286, 14.536], [10.346, 5.054, 9.616], [6.342, 1.71, 7.499], [2.511, 9.424, 8.322], [1.383, 8.343, 5.812], [7.186, 8.031, 13.401], [2.467, 2.821, 7.259], [5.47, 8.047, 7.192], [5.261, 2.635, 6.683], [5.105, 10.632, 13.138], [9.355, 0.16, 6.449], [1.267, 4.969, 6.463], [10.402, 2.577, 6.373], [9.43, 6.233, 8.849], [3.481, 10.419, 5.664], [10.253, 1.352, 8.623], [1.74, 10.336, 9.415], [5.4, 6.435, 9.277], [2.72, 5.62, 6.142], [1.823, 2.482, 15.28], [9.394, 4.654, 10.878], [5.956, 1.815, 9.043], [3.677, 8.323, 13.499], [5.112, 5.56, 10.597], [7.583, 8.795, 5.863], [6.082, 9.27, 6.328], [5.328, 2.405, 10.373], [4.184, 9.766, 14.207], [9.252, 7.715, 9.393], [2.229, 6.995, 5.378], [0.878, 1.857, 10.996], [9.071, 9.065, 6.52], [2.196, 9.582, 5.093], [1.648, 6.592, 12.814], [1.453, 8.596, 7.418], [3.56, 4.339, 5.476], [0.124, 8.082, 10.221], [3.37, 10.364, 7.304], [1.415, 9.538, 12.106], [4.518, 7.212, 8.201], [3.714, 2.834, 6.162], [7.304, 5.564, 13.974], [9.681, 5.7, 15.591], [6.509, 0.565, 16.76], [2.178, 5.526, 11.676], [9.847, 10.416, 10.826], [0.477, 0.736, 9.898], [3.898, 1.733, 10.704], [3.457, 1.497, 5.233], [0.033, 10.554, 21.633], [3.537, 2.78, 21.841], [5.502, 3.834, 16.162], [1.541, 8.544, 15.85], [5.28, 4.164, 19.942], [7.036, 1.308, 23.222], [8.832, 4.218, 20.034], [7.032, 10.554, 21.635], [7.271, 1.664, 17.82], [9.799, 8.327, 12.805], [1.686, 4.2, 20.001], [5.284, 7.714, 23.653], [6.99, 5.668, 19.576], [3.535, 1.306, 23.22], [8.849, 2.961, 18.436], [7.034, 10.797, 19.596], [1.815, 8.104, 18.137], [1.784, 9.145, 22.118], [8.785, 3.898, 22.137], [8.782, 5.272, 23.606], [1.785, 2.458, 23.657], [8.811, 8.227, 18.073], [5.284, 9.144, 22.117], [0.14, 10.9, 19.524], [1.636, 8.416, 13.757], [5.352, 2.973, 18.058], [8.364, 9.395, 14.416], [3.494, 5.471, 19.424], [3.699, 10.547, 19.557], [7.033, 6.564, 23.232], [3.534, 6.565, 23.231], [5.376, 9.421, 20.039], [8.783, 7.713, 23.652], [5.283, 10.519, 23.584], [2.332, 3.98, 12.169], [1.782, 5.272, 23.606], [5.285, 3.896, 22.138], [5.199, 6.635, 19.397], [6.771, 9.749, 17.788], [2.122, 1.319, 19.591], [0.034, 6.564, 23.23], [3.46, 9.367, 17.962], [3.532, 5.304, 21.652], [0.035, 1.308, 23.22], [0.182, 2.123, 18.394], [1.019, 2.177, 13.889], [9.042, 3.338, 16.352], [0.033, 5.306, 21.651], [5.284, 5.273, 23.606], [7.034, 5.306, 21.651], [8.732, 9.445, 19.791], [0.034, 2.783, 21.842], [8.787, 10.517, 23.585], [1.783, 7.714, 23.651], [7.26, 6.868, 17.812], [3.534, 8.028, 21.836], [0.033, 8.027, 21.834], [8.784, 9.143, 22.118], [8.727, 6.777, 19.793], [5.224, 1.426, 19.48], [1.786, 3.897, 22.137], [8.785, 2.456, 23.659], [7.034, 8.027, 21.834], [7.036, 2.782, 21.843], [8.766, 1.433, 19.82], [3.261, 6.707, 17.688], [-0.01, 5.769, 19.614], [5.287, 2.457, 23.66], [1.785, 10.519, 23.586], [1.843, 6.707, 19.73], [0.001, 7.207, 18.058], [3.529, 10.553, 21.632], [1.262, 5.547, 10.311], [5.139, 7.936, 17.395], [5.146, 3.998, 10.236], [5.06, 1.258, 16.844], [7.089, 4.229, 18.125], [3.418, 3.709, 18.129], [7.796, 0.59, 13.039], [0.067, 9.824, 17.782], [5.87, 2.413, 14.045], [9.547, 2.072, 12.661], [2.728, 10.46, 14.189], [7.503, 5.344, 16.008], [0.77, 10.262, 16.042], [5.007, 9.249, 15.486], [1.243, 3.877, 15.884], [1.84, 2.891, 18.692], [1.701, 9.361, 19.916], [5.362, 6.779, 13.63], [6.262, 5.931, 11.662], [-0.144, 4.614, 17.962], [2.659, 1.866, 12.366], [8.426, 6.27, 12.205], [4.603, 4.774, 13.848]]}, "run_times": ["melt and quench of 2 cells with the learned potential PET-MAD, 64 runs (167 atoms): 2,063 to 5,001 s each on 4 vCPUs (AMD EPYC, Intel Xeon).", "r²SCAN relaxation, 128 runs (167 atoms): 434 to 13,799 s each on 16 vCPUs (AMD EPYC, Intel Xeon).", "HSE06 single point, 4 runs (167 atoms): 563 to 1,136 s each on 16 vCPUs (AMD EPYC, Intel Xeon)."]}